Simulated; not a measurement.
{"formula": "Pb4Te3I2", "space_group": "C2/m", "property": "refractive index and optical absorption", "method": {"name": "r²SCAN+rVV10 by independent particles, moved to HSE06's gap, without excitons, local fields, phonons or spin–orbit coupling", "program": "dft", "known_error": "In our test on PbTe, whose gap spin–orbit coupling nearly closes, this method falsely made it a solar cell of 28% efficiency."}, "notes": ["If p, d or f levels of Pb, Te and I form a band edge, spin–orbit coupling mixes them, which can shrink the spread between polarisations.", "The onsets share the error of HSE06's gap. In our tests on ten halides of Tl or Pb, HSE06 without spin–orbit coupling missed the measured gap by 0.3 eV on average, either way.", "In our tests on five halides of Tl or Pb, HSE06's gap with the coupling was 0.4 to 1.0 eV narrower than the measured one.", "Coordinates of k are in the reciprocal axes of the conventional cell.", "The remaining notes are on the crystal's structure and ground state.", "Without spin–orbit coupling, the gap in r²SCAN+rVV10 of a compound of Pb, Bi or Po can be far wider than the real one, as it is in PbTe and Bi₂Te₃.", "With spin–orbit coupling a gap in r²SCAN+rVV10 is usually too narrow, so it needn't be nearer the real one than the gap without."], "caution": "Some of these results are doubtful; see the notes after them.", "values": {"refractive_index_at_long_wavelengths": 3.58, "electronic_permittivity": 12.8, "refractive_index_at_589_nm": 5.17, "refractive_index_at_589_nm_by_polarisation": {"at 46° from c": 4.27, "at 18° from a": 5.38, "along b": 5.77}, "birefringence_at_long_wavelengths": 0.422, "birefringence_at_589_nm": 1.498, "abbe_number": null, "onset_of_direct_absorption_at_1_per_μm_eV": 1.66, "onset_above_band_gap_eV": 0.11, "onset_of_direct_absorption_at_10_per_μm_eV": 2.09, "direct_absorption_at_589_nm_per_μm": 11, "efficiency_of_an_ideal_solar_cell_0.5_μm_thick_by_direct_absorption_percent": 26.2}, "structure": {"cell": {"a": 15.173, "b": 4.582, "c": 11.147, "beta": 118.81}, "sites": [["Pb", "4i", 0.198, 0, 0.2928], ["Pb", "4i", 0.3879, 0, 0.0853], ["Te", "2a", 0, 0, 0], ["Te", "4i", 0.2007, 0, 0.7969], ["I", "4i", 0.4023, 0, 0.5929]], "relaxed_in": "r²SCAN+rVV10", "starting_structure": "a calculated one from the Alexandria database"}, "ground_state": {"method": "r²SCAN+rVV10", "program": "dft", "energy_above_hull_meV_per_atom": 21, "magnetic_order": "none"}, "notes_on_the_results": {"notes": ["Spin–orbit coupling takes much of HSE06's gap, so this spectrum, which lacks it, may be far from the real one.", "Every transition is moved up by 0.18 eV, which makes the least direct gap 1.61 eV, as in HSE06. The band gap in HSE06 is 1.55 eV, and without phonons nothing is absorbed between the two.", "The transition across r²SCAN+rVV10's least direct gap, at a point near k = (0.95, 0, −0.33), is allowed: its Kane energy 2|p|²/m is 1.66 eV, as a mean over polarisations.", "Some polarisation reaches 1 per μm at 1.61 eV, and at 2.12 eV all of them do, a spread of 0.51 eV. The first polarisation lies at 9° from a and the last at 41° from c, 87° apart.", "Up to 9 eV, the mean ε₂, smoothed by 0.1 eV, has peaks of 29 at 3.0 eV and 3.9 at 7.2 eV.", "Light of 589 nm lies above the direct gap, so the index there is the real part of a complex one, which we haven't tested and which can change fast with the wavelength. The mean index rises by 0.5764 from 656 to 486 nm, for an Abbe number of 7.3, which doesn't count, since the crystal absorbs at or near those wavelengths.", "Sunlight (AM1.5G) offers 27.2 mA/cm² above the band gap of 1.55 eV, of which a film 500 nm thick on a mirror, with no reflection at its front, absorbs 22.8 by direct transitions. With only the radiative loss of a perfect absorber with that gap, a film's efficiency would be 26.2%.", "Spin–orbit coupling, which is left out, narrows the least direct gap by 0.77 eV, and may move the onsets by as much. A solar cell's efficiency could be far from this one."]}, "run_times": {"this_property": ["HSE06 single point with band energies (9 atoms, 54 k-points, bands at 8 k-points): 27 s on 16 vCPUs (AMD EPYC).", "r²SCAN+rVV10 single point with independent-particle optics (9 atoms, 54 k-points, 127 bands, k·p interpolation between the k-points): 78 s on 4 vCPUs (Intel Xeon).", "r²SCAN+rVV10 single point with independent-particle optics (9 atoms, 54 k-points, 1 k-point for the optics, 16 empty bands): 45 s on 4 vCPUs (Intel Xeon).", "Together these used 15 vCPU-minutes."]}}